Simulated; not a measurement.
{"formula": "NaYIn2Br6", "space_group": "R3", "property": "refractive index and optical absorption", "method": {"name": "r²SCAN+rVV10 by independent particles, moved to HSE06's gap, without excitons, local fields, phonons or spin–orbit coupling", "program": "dft", "known_error": "In our tests on 54 crystals with direct gaps over 1.2 eV, it missed the refractive index measured below the gap by 3% on average, while Abbe numbers were about a quarter too high, and absorption near the edge was often only half the measured."}, "notes": ["The onsets rest on HSE06's gap, which is too narrow in such halides, and leave out excitons, which lower a real edge and so take back part of that error. In our tests on five, that gap lay from 1.5 eV under the measured edge of absorption to 0.3 above it.", "Coordinates of k are in the reciprocal axes of the conventional cell.", "The remaining notes are on the crystal's structure and ground state.", "The gap of a halide in r²SCAN+rVV10 is typically 25 to 35% too narrow, by our tests."], "structure": {"cell": {"a": 7.841, "c": 18.693}, "sites": [["Na", "3a", 0, 0, 0], ["Y", "3a", 0, 0, 0.4955], ["In", "3a", 0, 0, 0.2714], ["In", "3a", 0, 0, 0.7775], ["Br", "9b", -0.0003, 0.4178, 0.2401], ["Br", "9b", 0.0881, 0.7305, 0.071]], "relaxed_in": "r²SCAN+rVV10", "starting_structure": "a calculated one from the Alexandria database"}, "values": {"refractive_index_at_long_wavelengths": 2.0, "electronic_permittivity": 3.99, "refractive_index_at_589_nm": 2.08, "refractive_index_at_589_nm_by_polarisation": {"across c": 2.09, "along c": 2.05}, "birefringence_at_long_wavelengths": 0.033, "birefringence_at_589_nm": 0.038, "abbe_number": 17, "onset_of_direct_absorption_at_1_per_μm_eV": 4.11, "onset_above_band_gap_eV": 0.07, "onset_of_direct_absorption_at_10_per_μm_eV": 4.28, "direct_absorption_at_589_nm_per_μm": 0, "efficiency_of_an_ideal_solar_cell_0.5_μm_thick_by_direct_absorption_percent": 0.0}, "ground_state": {"method": "r²SCAN+rVV10", "program": "dft", "energy_above_hull_meV_per_atom": 32, "magnetic_order": "none"}, "notes_on_the_results": {"notes": ["Every transition is moved up by 0.55 eV, which makes the least direct gap 4.03 eV, as in HSE06. That is also its band gap.", "The transition across r²SCAN+rVV10's least direct gap, at the zone-boundary point k = (0, 0, 1.5), is weak: its Kane energy 2|p|²/m is 0.75 eV, as a mean over polarisations (0.00 across c and 2.3 along c). The first transition at that point whose mean Kane energy is 1 eV or more lies 0.49 eV higher.", "Some polarisation reaches 1 per μm at 4.04 eV, and at 4.15 eV all of them do, a spread of 0.11 eV. By axis, it is first reached at 4.15 eV across c and 4.04 eV along c.", "Up to 11 eV, the mean ε₂, smoothed by 0.1 eV, has peaks of 4.7 at 4.7 eV, 9.1 at 5.8 eV and 3.7 at 7.9 eV."]}, "run_times": {"this_property": ["HSE06 single point with band energies (10 atoms, 16 k-points, bands at 4 k-points): 37 s on 16 vCPUs (Intel Xeon).", "r²SCAN+rVV10 single point with independent-particle optics (10 atoms, 4×4×4 k-mesh, 107 bands, k·p interpolation between the k-points): 1.8 min on 4 vCPUs (Intel Xeon).", "r²SCAN+rVV10 single point with independent-particle optics (10 atoms, 4×4×4 k-mesh, 1 k-point for the optics, 29 empty bands): 71 s on 4 vCPUs (Intel Xeon).", "Together these used 22 vCPU-minutes."]}}